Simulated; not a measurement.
{"formula": "LuMn2Ge2", "space_group": "I4/mmm", "property": "altermagnetism and spin splitting", "method": {"name": "r²SCAN", "program": "dft", "known_error": "Its classing of a given order agreed with a second analysis for all 137 antiferromagnets in our tests, so it is as sure as the calculated order and structure."}, "notes": ["In the calculated order, spins are opposed in half of the Mn–Mn pairs at 2.81 Å and in half at 3.97 Å. The real crystal's pattern can be another.", "The remaining notes are on the crystal's structure and ground state.", "r²SCAN can give a metal moments that are too large, or that the real one lacks, and can choose the wrong order.", "r²SCAN's large moments on Mn made several metals' volumes over 5% too large in our tests."], "caution": "The crystal's structure or ground state is in some doubt; see the notes after the results.", "structure": {"cell": {"a": 3.974, "c": 10.921}, "sites": [["Lu", "2a", 0, 0, 0], ["Mn", "4d", 0, 0.5, 0.25], ["Ge", "4e", 0, 0, 0.3875]], "relaxed_in": "r²SCAN", "starting_structure": "a calculated one from the Materials Project"}, "values": {"is_altermagnet": false, "largest_spin_moment_within_a_sphere_μB": 3.37}, "measured": ["Measured: ordered moment 2.32 μB (polycrystal, for Mn, 2 K, neutron powder diffraction)."], "ground_state": {"method": "r²SCAN", "program": "dft", "energy_above_hull_meV_per_atom": 0, "magnetic_order": "antiferromagnetic"}, "notes_on_the_results": {"notes": ["It isn't an altermagnet, since a translation takes one spin's atoms to the other's, which makes the two spins' bands the same at every k-point. None of the orders that were searched is one.", "The remaining notes are on the crystal's structure and ground state.", "In its magnetic order, a distortion strains the crystal by up to 0.9% and shifts atoms by up to 0.02 Å, which is averaged out in the structure that is given."]}}